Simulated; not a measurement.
{"formula": "Co3Cr4(PO4)6", "space_group": "P-1", "property": "band gap and magnetic moments under pressure", "method": {"name": "r²SCAN+U (U = 2.3 eV on Co and 1 eV on Cr), from cells of slightly less and more volume with the shape and atoms relaxed, at 0 K", "program": "dft", "known_error": "In our tests of r²SCAN on nine mostly stiff crystals without moments, the gap's dE/d ln V was on average 1.0 eV from the measured one and its dE/dP 7 meV per GPa, though a soft crystal's error per GPa can be many times that, and those tests say nothing of a magnet's slopes."}, "notes": ["The remaining notes are on the crystal's structure and ground state.", "In our tests on oxides, the gap in r²SCAN with a U missed measured ones by 0.5 eV on average, and was about as often too wide as too narrow.", "r²SCAN+U can choose the wrong magnetic order, or give one to a crystal that really has none."], "caution": "Some of these results are doubtful; see the notes after them.", "structure": {"cell": {"a": 6.296, "b": 7.875, "c": 9.274, "alpha": 105.27, "beta": 108.17, "gamma": 101.89}, "sites": [["Co", "1a", 0, 0, 0], ["Co", "2i", 0.2982, 0.814, 0.2956], ["Cr", "2i", 0.05, 0.7155, 0.5233], ["Cr", "2i", 0.3807, 0.4586, 0.1086], ["P", "2i", 0.0953, 0.5963, 0.8337], ["P", "2i", 0.22, 0.1462, 0.7655], ["P", "2i", 0.3905, 0.2352, 0.3665], ["O", "2i", 0.0083, 0.1847, 0.6544], ["O", "2i", 0.0714, 0.548, 0.6543], ["O", "2i", 0.1212, 0.7925, 0.9171], ["O", "2i", 0.1204, 0.5351, 0.16], ["O", "2i", 0.2076, 0.9467, 0.7028], ["O", "2i", 0.2205, 0.2003, 0.9399], ["O", "2i", 0.2474, 0.2875, 0.4652], ["O", "2i", 0.2657, 0.0374, 0.2373], ["O", "2i", 0.3159, 0.5428, 0.9185], ["O", "2i", 0.3709, 0.7595, 0.5087], ["O", "2i", 0.4459, 0.3699, 0.283], ["O", "2i", 0.4517, 0.2679, 0.7693]], "relaxed_in": "r²SCAN+U (U = 2.3 eV on Co and 1 eV on Cr)", "starting_structure": "a calculated one from the Materials Project"}, "values": {"gap_slope_with_pressure_meV_per_GPa": null, "gap_slope_with_log_volume_eV": null, "least_direct_gap_slope_with_log_volume_eV": null, "log_moment_slope_with_log_volume": 0.09, "hydrostatic_bulk_modulus_GPa": 143}, "ground_state": {"method": "r²SCAN+U", "program": "dft", "energy_above_hull_meV_per_atom": 0, "band_gap_eV": 2.77, "magnetic_order": "antiferromagnetic"}, "notes_on_the_results": {"notes": ["With 2% less and more volume (steps of 0.02 in ln V), and the shape and atoms relaxed, in the same magnetic order, the pressure changes by +2.96 and −2.75 GPa, which is a bulk modulus of 143 GPa. Each 1% of volume changes a by 0.26%, b by 0.31% and c by 0.34%, and the angles too.", "The r²SCAN+U gap changes by +72 meV when squeezed and by −80 meV when stretched. Those make no single slope. The squeezed side alone gives a dE/d ln V of −3.60 eV and the stretched side −4.02, and neither counts as a result.", "The least direct gap changes by +72 meV when squeezed and by −80 meV when stretched. Those make no single slope. The squeezed side alone gives a dE/d ln V of −3.60 eV and the stretched side −4.02, and neither counts as a result.", "The integral of the spin density's size, which is 0.57 μB per atom, changes by −0.17% when squeezed and by +0.18% when stretched, so d ln m/d ln V is 0.09."]}, "run_times": {"this_property": ["r²SCAN+U relaxation in a fixed cell, 9 runs (74 atoms, 48 k-points, spin-polarised): from 4.6 min (3 steps) to 10 min (6 steps) on 16 vCPUs (AMD EPYC), summing to 66 min.", "r²SCAN+U single point with band energies, 3 runs (74 atoms, 48 k-points, bands at 40 k-points, spin-polarised): 2.4 to 3.1 min each on 16 vCPUs (AMD EPYC), summing to 8.6 min.", "Together these used 20 vCPU-hours."]}}